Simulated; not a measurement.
{"material": "amorphous Si₄₀B₃₉Al₂₁ oxynitride with 19% N", "family": "silicate glasses and oxynitrides", "design": {"base": "Si", "second": "B", "second_percent": 39, "third": "Al", "third_percent": 21, "fourth": null, "fourth_percent": 0, "nitrogen": 19}, "nominal_atomic_percent": {"Al": 8.23, "B": 15.28, "N": 11.56, "O": 49.27, "Si": 15.67}, "method": "One cell of this glass, which learned potentials quenched from the melt and DFT then relaxed. One cell's values scatter about the glass's. Springs kept the hot anions from pairing. So fast a quench leaves more disorder than a real glass has, and the composition may really crystallise or unmix. VASP then calculated the cells in r²SCAN+rVV10 at one k-point, without spin. A cell counts as relaxed if no force is over 0.15 eV/Å. A learned potential proposes how the ions follow a strain or a field, and directions in which it slides are pinned. That can leave one cell's modulus a fifth too high. The moduli are Voigt's averages, an upper bound. Neighbours are counted within 1.32 times the cation's usual distance to its three nearest anions, and their means are over the cations. The mean bond length averages each kind of bond's median. The formation energy is from the elements' crystals and molecules, whose runs had their own cutoff and k-meshes, with no correction. The electrons' responses are plain r²SCAN's. The spectrum is of independent electrons on a finer mesh, with the empty bands raised by HSE06's shift. Tauc's line is fitted where α is 30,000 to 200,000 per cm, and no gap is given where it ends well below the cells' lowest transitions. The index is at 633 nm, from ε∞ in a finite field, with that spectrum's dispersion.", "check_against_measurements": {"summary": "Against measurements on dense films and bulk glasses of oxides and oxynitrides, this method's mean error, and its root-mean-square error in a change, were: density 1% low and 5% (45 cases); Young's modulus 18% low and 21% (29 cases); index 1% high and 3% (34 cases); dielectric constant κ 3% low and 37% (76 cases); Tauc gap 13% low and 23% (31 cases, and 1 with no value). Over amorphous materials of all sorts, they were 1% high and 2% for 50 bond lengths, and 1% high and 13% for 53 coordination numbers. No formation energy or thermal conductivity was compared.", "properties": {"density": {"bar": "met", "least_change_taken_as_resolved": "12%"}, "Young's modulus": {"bar": "missed, with an error in a change of 21% (23% among films), against a bar of 11% and 64% for predicting no change", "least_change_taken_as_resolved": "26%"}, "refractive index": {"bar": "missed, with an error in a change of 4.1% among films, against a bar of 3.5% and 19% for predicting no change", "least_change_taken_as_resolved": "7%"}, "dielectric constant κ": {"bar": "missed, with an error in a change of 37% (45% among films), against a bar of 15% and 90% for predicting no change", "least_change_taken_as_resolved": "57%"}, "Tauc gap": {"bar": "missed, with an error in a change of 23%, against a bar of 9% and 39% for predicting no change", "least_change_taken_as_resolved": "26%"}, "mean bond length": {"bar": "missed, with an error in a change of 2.7% among films, against a bar of 2% and 22% for predicting no change", "least_change_taken_as_resolved": "4%"}, "mean coordination number": {"bar": "missed, with an error in a change of 13% (15% among films), against a bar of 10% and 69% for predicting no change", "least_change_taken_as_resolved": "17%"}}}, "caution": "Some of these results are doubtful; see the notes after them.", "atoms_in_the_cell": {"Al": 8, "B": 15, "N": 11, "O": 48, "Si": 15}, "density_g_per_cm3": 2.292, "mean_coordination": 3.632, "mean_bond_length_angstrom": 1.597, "formation_energy_ev_per_atom": -2.438, "static_dielectric_constant": 4.969, "refractive_index": 1.577, "tauc_gap_ev": 5.866, "electronic_dielectric_constant": 2.449, "hse06_gap_between_levels_at_gamma_ev": 5.71, "failures": ["It gave no elastic constants. They came out unstable, which this method's noise can cause."], "structure_from_the_learned_potential": {"cubic_cell_side_angstrom": 10.822, "positions_angstrom": {"Al": [[6.134, 3.64, 4.845], [4.161, 1.562, 10.707], [4.844, 4.681, 10.248], [2.701, 8.007, 3.144], [2.709, 6.71, 0.272], [7.834, 6.782, 2.626], [1.627, 4.286, 0.175], [7.283, 0.779, 3.976]], "B": [[0.749, 5.677, 8.57], [9.078, 0.678, 7.701], [0.859, 9.92, 3.309], [10.218, 7.13, 7.026], [3.643, 4.723, 7.681], [7.963, 9.48, 2.917], [7.589, 2.903, 2.36], [5.007, 6.156, 3.706], [0.636, 6.296, 2.122], [2.824, 0.291, 3.313], [9.574, 10.719, 4.314], [1.684, 3.447, 8.401], [2.515, 8.872, 9.616], [0.293, 2.103, 7.164], [6.463, 3.244, 0.236]], "N": [[8.39, 6.692, 4.445], [0.367, 6.7, 7.875], [0.526, 3.297, 1.241], [4.886, 4.888, 4.332], [2.321, 9.764, 3.45], [6.795, 4.308, 10.231], [1.179, 4.572, 9.213], [7.093, 10.549, 2.525], [7.322, 8.433, 6.469], [5.904, 6.775, 2.82], [8.62, 9.58, 4.275]], "O": [[10.182, 4.913, 5.626], [2.936, 7.595, 9.653], [0.247, 9.524, 2.151], [9.282, 0.399, 9.006], [8.031, 6.215, 0.946], [3.262, 5.031, 0.218], [6.861, 2.54, 3.531], [5.756, 8.814, 0.882], [1.939, 4.747, 4.713], [0.837, 2.77, 6.105], [5.198, 2.429, 5.661], [0.911, 2.302, 8.366], [2.116, 1.218, 2.541], [0.019, 3.234, 3.755], [7.518, 4.356, 5.647], [5.492, 6.353, 0.167], [7.335, 10.457, 10.591], [8.817, 6.406, 7.127], [9.987, 1.374, 6.97], [2.559, 2.313, 0.171], [10.066, 8.124, 6.116], [1.221, 7.138, 2.973], [4.312, 1.112, 9.062], [8.679, 3.687, 2.466], [3.942, 0.778, 3.959], [6.103, 0.048, 5.325], [4.955, 0.412, 0.892], [3.506, 5.586, 6.616], [10.386, 5.526, 2.488], [2.835, 3.577, 7.721], [3.589, 7.538, 1.605], [5.555, 9.958, 7.785], [9.833, 9.413, 10.785], [3.701, 0.38, 6.573], [0.116, 10.516, 4.287], [4.544, 4.973, 8.595], [7.938, 0.258, 7.052], [5.064, 3.032, 0.18], [1.136, 6.09, 0.827], [0.474, 0.698, 0.521], [2.956, 9.732, 8.652], [7.138, 6.673, 9.066], [7.146, 2.479, 1.155], [3.697, 6.842, 4.165], [8.195, 8.402, 2.188], [8.98, 1.098, 4.29], [1.658, 9.272, 10.649], [8.481, 8.757, 8.769]], "Si": [[4.109, 10.713, 8.084], [4.622, 0.971, 5.401], [5.248, 7.424, 1.41], [7.79, 7.58, 7.923], [6.285, 10.354, 1.038], [0.384, 9.919, 0.591], [0.55, 3.945, 5.069], [7.123, 5.89, 10.515], [8.666, 9.965, 9.842], [6.748, 10.043, 6.702], [1.384, 1.83, 1.211], [10.293, 3.896, 2.397], [8.617, 8.194, 5.241], [3.392, 5.371, 5.043], [8.648, 5.466, 5.579]]}}, "structure_relaxed_by_dft": {"cubic_cell_side_angstrom": 10.764, "positions_angstrom": {"Al": [[6.134, 3.614, 4.871], [4.106, 1.573, 10.655], [4.829, 4.631, 10.217], [2.711, 7.975, 3.147], [2.711, 6.677, 0.275], [7.87, 6.721, 2.604], [1.598, 4.26, 0.149], [7.208, 0.748, 3.951]], "B": [[0.735, 5.692, 8.527], [9.033, 0.647, 7.623], [0.85, 9.878, 3.307], [10.192, 7.165, 7.03], [3.634, 4.685, 7.643], [7.904, 9.425, 2.893], [7.53, 2.874, 2.371], [5.034, 6.13, 3.709], [0.624, 6.296, 2.11], [2.8, 0.324, 3.288], [9.513, 10.69, 4.283], [1.647, 3.426, 8.33], [2.514, 8.813, 9.585], [0.318, 2.027, 7.076], [6.465, 3.18, 0.243]], "N": [[8.402, 6.646, 4.431], [0.412, 6.782, 7.886], [0.453, 3.293, 1.204], [4.907, 4.867, 4.337], [2.315, 9.736, 3.426], [6.8, 4.236, 10.183], [1.131, 4.552, 9.13], [7.002, 10.466, 2.5], [7.25, 8.364, 6.424], [5.93, 6.742, 2.824], [8.543, 9.558, 4.268]], "O": [[10.202, 4.881, 5.656], [2.992, 7.554, 9.598], [0.216, 9.481, 2.159], [9.216, 0.413, 8.94], [8.04, 6.177, 0.913], [3.236, 4.993, 0.211], [6.784, 2.516, 3.526], [5.747, 8.727, 0.815], [1.976, 4.687, 4.66], [0.882, 2.68, 6.013], [5.169, 2.429, 5.694], [0.883, 2.27, 8.295], [2.076, 1.252, 2.526], [10.752, 3.248, 3.714], [7.534, 4.312, 5.651], [5.484, 6.259, 0.19], [7.27, 10.438, 10.516], [8.803, 6.384, 7.106], [9.969, 1.277, 6.863], [2.51, 2.345, 0.156], [10.007, 8.145, 6.112], [1.229, 7.11, 2.974], [4.273, 1.159, 9.0], [8.564, 3.737, 2.479], [3.915, 0.831, 3.931], [6.036, 0.045, 5.293], [4.853, 0.366, 0.867], [3.483, 5.581, 6.598], [10.29, 5.545, 2.462], [2.805, 3.554, 7.659], [3.595, 7.479, 1.616], [5.497, 9.916, 7.755], [9.762, 9.352, 10.715], [3.628, 0.375, 6.531], [0.113, 10.475, 4.289], [4.55, 4.89, 8.555], [7.884, 0.239, 6.983], [5.052, 3.0, 0.226], [1.127, 6.077, 0.815], [0.478, 0.677, 0.491], [2.9, 9.727, 8.648], [7.087, 6.608, 9.004], [7.145, 2.397, 1.16], [3.7, 6.82, 4.162], [8.195, 8.353, 2.179], [8.913, 1.124, 4.18], [1.646, 9.141, 10.643], [8.402, 8.715, 8.716]], "Si": [[4.055, 10.681, 8.046], [4.569, 0.99, 5.386], [5.253, 7.359, 1.412], [7.73, 7.527, 7.871], [6.212, 10.283, 1.007], [0.369, 9.841, 0.595], [0.583, 3.897, 5.031], [7.111, 5.824, 10.446], [8.6, 9.925, 9.78], [6.682, 9.976, 6.66], [1.335, 1.84, 1.195], [10.185, 3.914, 2.367], [8.571, 8.156, 5.215], [3.406, 5.351, 5.022], [8.663, 5.429, 5.577]]}}, "notes_on_the_results": {"known_limit": "Over the 6 cells of amorphous Si₄₀B₃₉Al₂₁ oxynitride with 19% N, 8 of the 92 B atoms have only two neighbours. The learned potential's fast quench often leaves such atoms, so boron's coordination here, and the properties that depend on it, needn't be a real glass's."}, "run_times": ["melt and quench on the learned potential PET-MAD-S 1.6 (with VASP's single points, to correct its pressure), 6 runs (97 to 102 atoms): 5,356 to 5,722 s each on 4 vCPUs (AMD EPYC).", "r²SCAN+rVV10 relaxation in VASP, 6 runs (97 to 102 atoms): 236 to 375 s each on 16 vCPUs (AMD EPYC, Intel Xeon).", "r²SCAN response to a field in VASP, 4 runs (97 to 102 atoms): 510 to 1,315 s each on 16 vCPUs (AMD EPYC, Intel Xeon).", "r²SCAN+rVV10 force constants in VASP, 4 runs (97 to 102 atoms): 432 to 638 s each on 16 vCPUs (AMD EPYC, Intel Xeon).", "r²SCAN+rVV10 elastic constants in VASP, 5 runs (97 to 102 atoms): 556 to 844 s each on 16 vCPUs (AMD EPYC, Intel Xeon).", "HSE06 levels in VASP, 4 runs (97 to 102 atoms): 74 to 162 s each on 16 vCPUs (AMD EPYC, Intel Xeon).", "r²SCAN optical spectrum in VASP, 4 runs (97 to 102 atoms): 432 to 565 s each on 16 vCPUs (AMD EPYC).", "r²SCAN+rVV10 elastic constants in VASP, with no result: 592 s on 16 vCPUs (AMD EPYC)."]}